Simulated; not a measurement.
{"property": "migration barrier of a dopant or an impurity", "host": "TaN", "host_structure": "WC-type", "guest": "Re", "defect": "Re on a site of Ta, paired with a vacancy of Ta", "definition": "The highest point of the lowest path that was found on which the guest can travel without end in at least one direction, counted from the defect's lowest form (a form is a relaxed local minimum). As for diffusion in equilibrium, the path needn't pass through that form, though a guest that starts there has to get out of it first. Only paths on which the vacancy stays within 4.2 Å of the guest's site count, so the path has any way that the vacancy needs round the guest as well as their exchange. At most one host atom may be on a site of another element, and it has to stay near the guest. It leaves out the energy to form the vacancy.", "method": "Plane-wave PAW DFT in our DFT code, on the host's r²SCAN lattice, with the supercell fixed and all atoms free. Forms were relaxed from many starts and joined by climbing-image elastic bands, in r²SCAN at 420 eV, in 96 sites with 2×2×2 k-points. In all it took 21 relaxations and 26 bands in r²SCAN. r²SCAN's barrier is from single points on the deciding structures, at 520 eV with 5×5×4 k-points. It has no spin polarisation. There is no zero-point, thermal, spin–orbit or added dispersion term.", "known_errors": "r²SCAN missed 10 measured activation energies of solutes in Cu and Al by 0.23 eV on average (at worst 0.56 too low). No other host was checked. The search can miss a lower form or path. A second one, with other random starts and twice the effort, moved 3 of 97 barriers by over 0.1 eV. VASP, on the same structures, came within 0.02 eV of 18 r²SCAN barriers of closed-shell defects in hosts with a gap, on average, and 0.11 at worst.", "migration_barrier_eV": {"r2SCAN": 3.78}, "r2SCAN_barrier_is_for_travel": "within the (0 0 1) plane", "highest_hop_in_which_the_guest_moves": {"top_over_the_lowest_form_eV": {"r2SCAN": 3.78}, "top_over_its_own_lower_end_in_r2SCAN_as_relaxed_eV": 3.82}, "directions": {"about": "These are r²SCAN's as relaxed, and those by extent count from form A. Directions and planes are in the conventional cell, and stand for their equivalents, which together may span more dimensions than one path does. All but the lowest had a lighter search, and so are upper bounds.", "r2SCAN_barriers_by_extent_of_travel_eV": {"within the (0 0 1) plane": 3.77, "in all three dimensions": 4.01}}, "path": {"about": "Structures and energies here are r²SCAN's as relaxed, before the final single points, and energies count from form A. A letter stands for all of a form's copies by symmetry, and a hop may be taken either way. Up to five of the lowest forms are listed, with those on the path. Other atoms than those named may lie well off their sites.", "forms": {"A": {"r2SCAN_energy_eV": 0.0, "is": "Re on a site of Ta, with a site of Ta empty 2.9 Å from its own. Nearest to the guest are 6 N at 2.19 to 2.23 Å."}, "B": {"r2SCAN_energy_eV": 0.12, "is": "Re between the sites, which leaves two sites empty, 2.9 Å apart. Nearest to the guest are 3 N at 1.93 Å."}, "C": {"r2SCAN_energy_eV": 0.25, "is": "Re on a site of Ta, with a site of Ta empty 4.1 Å from its own. Nearest to the guest are 6 N at 2.12 to 2.22 Å."}, "D": {"r2SCAN_energy_eV": 0.32, "is": "Re on a site of Ta, with a site of Ta empty 2.9 Å from its own. Nearest to the guest are 6 N at 2.17 to 2.24 Å."}, "E": {"r2SCAN_energy_eV": 1.9, "is": "Re on a site of Ta, with a site of Ta empty 2.9 Å from its own. Nearest to the guest are 6 N at 2.10 to 2.23 Å."}}, "hops": [{"hop": 1, "between": ["A", "A"], "largest_moves": "Re by 3.0 Å", "r2SCAN_energies_along_it_eV": [0.0, 1.24, 3.2, 3.69, 3.77, 2.75, 0.79, -0.05], "is_the_highest": true}, {"hop": 2, "between": ["A", "A"], "largest_moves": "Ta by 2.8 Å", "r2SCAN_energies_along_it_eV": [0.0, 1.5, 3.22, 3.57, 3.39, 2.34, 1.03, 0.02]}, {"hop": 3, "between": ["A", "A"], "largest_moves": "Ta by 2.8 Å", "r2SCAN_energies_along_it_eV": [0.0, 1.27, 2.72, 3.1, 3.07, 2.45, 0.87, 0.0]}], "a_sequence_of_hops_that_repeats": [1, 2, 3], "at_the_highest_saddle": "Nearest to the guest are 2 N at 1.89 Å."}, "r2SCAN_as_relaxed_by_sites_in_the_supercell_eV": {"96": 3.77}, "structures": {"about": "The cells are the host's r²SCAN ones. The atoms are those within 4.5 Å of the guest, in Å from it, as r²SCAN relaxed them. The saddle needn't lie beside the lowest form.", "space_group": "P-6m2 (187)", "conventional_cell_ang": [[2.936, 0.0, 0.0], [-1.468, 2.543, 0.0], [0.0, 0.0, 2.885]], "supercell_ang": [[0.0, -10.171, 0.0], [-8.808, 5.085, 0.0], [0.0, 0.0, -11.538]], "lowest_form": ["Re 0.00 0.00 0.00", "N 1.40 -0.85 -1.46", "N 1.40 -0.85 1.46", "N 0.03 1.68 -1.41", "N 0.02 1.68 1.41", "N -1.47 -0.86 -1.43", "N -1.47 -0.86 1.43", "Ta 1.48 -2.44 0.00", "Ta 0.02 -0.01 -2.87", "Ta 0.02 -0.01 2.87", "Ta 1.50 2.49 0.00", "Ta -2.91 -0.01 0.00", "Ta -1.43 2.54 0.00", "Ta -1.47 -2.54 0.00", "N -2.91 1.68 -1.43", "N -2.91 1.68 1.43", "N 0.01 -3.39 -1.42", "N 0.01 -3.39 1.43", "N 2.95 1.79 -1.48", "N 2.95 1.79 1.49", "Ta 2.96 0.01 -2.76", "Ta 2.96 0.01 2.76", "Ta -1.45 2.54 -2.88", "Ta -2.92 0.00 -2.88", "Ta -1.45 2.54 2.88", "Ta -2.92 0.00 2.88", "Ta 1.47 -2.53 -2.88", "Ta 1.47 -2.53 2.88", "Ta -1.46 -2.55 -2.88", "Ta -1.46 -2.55 2.89", "Ta 1.50 2.55 -2.88", "Ta 1.50 2.55 2.88"], "highest_saddle": ["Re 0.00 0.00 0.00", "N -0.30 -0.94 1.61", "N -0.30 -0.94 -1.61", "N 1.08 1.73 -1.46", "N 1.08 1.73 1.46", "Ta -0.31 -2.57 0.00", "Ta -0.35 2.61 0.00", "N -1.78 1.81 -1.48", "N -1.78 1.81 1.48", "Ta 1.18 0.00 2.84", "Ta 1.18 0.00 -2.84", "N 2.72 -0.90 -1.52", "N 2.72 -0.90 1.52", "Ta -1.80 0.01 -2.80", "Ta -1.80 0.01 2.80", "Ta 2.57 2.52 0.00", "Ta 2.62 -2.49 0.00", "N -3.34 -0.89 -1.49", "N -3.34 -0.89 1.49", "N 1.15 -3.39 1.43", "N 1.15 -3.39 -1.43", "Ta -0.33 2.56 -2.89", "Ta -0.33 2.56 2.89", "Ta -0.32 -2.56 -2.91", "Ta -0.32 -2.56 2.91", "Ta 4.05 -0.03 0.00", "N -1.79 -3.37 -1.43", "N -1.79 -3.37 1.43", "Ta -3.22 2.54 0.00", "Ta -3.28 -2.52 0.00", "N -0.32 -0.84 -4.32", "N -0.32 -0.84 4.32"]}, "warnings_in_any_run_including_those_set_aside": {"cutoff_below_recommended": "The cutoff of 420 eV is below the recommended 500 eV.", "neb_end_point": "The last end point has a residual force of 0.336 eV/Å, so the barrier from this end point is underestimated.", "neb_electronic_states": "The barrier may be based on energies from two different electronic states."}, "run_times": ["a stretch of the search, which is many r²SCAN relaxations and elastic bands, in our DFT code, 3 runs (95 atoms): 696 to 6,462 s each on 16 vCPUs (AMD EPYC).", "r²SCAN single point, at the higher cutoff and on the finer mesh, in our DFT code, 5 runs (95 atoms): 298 to 404 s each on 16 vCPUs (AMD EPYC)."]}